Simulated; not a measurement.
{"formula": "TlCoInCl6", "space_group": "C2", "property": "relaxed structure and formation energy", "method": {"name": "r²SCAN+U+rVV10 (U = 2.3 eV on Co)", "program": "our DFT code", "known_error": "On oxides and halides with a U in our tests, it missed measured formation enthalpies by 0.03 eV per atom and volumes by 2% on average. Its competing phases and elements may have used any of our builds. Put on one zero, their energies agreed within 0.13 meV per atom in nine of ten, but about one magnetic run in fifty ended in another state."}, "notes": ["A learned potential took the relaxation's first steps, and DFT finished it. No distortion of lower symmetry was looked for, except any that an order of spins or orbitals brings, so the crystal may be unstable against one.", "The values with spin–orbit coupling rest on a further run, with no atom moved and the spins started along c. All the others leave it out. In our tests on six compounds, our DFT code and VASP differed by 0.01 eV per atom on average in the coupling's effect on the formation energy.", "The hull is built from a list of measured and predicted phases of these elements, in the same method. Most of those were relaxed by a learned potential and then loosely by DFT, which in a few left the potential's cell as it was.", "The energies of the metals with a U, and of O₂, F₂ and Cl₂, each have a shift that is fitted to measured formation enthalpies.", "A label such as Cl1 counts that element's sites, in the structure's order.", "The crystal's structure is within 0.1 Å of space group P312.", "The formation energy is relative to hcp Tl, Co's fitted energy, fcc In and Cl₂'s fitted energy.", "Our list of phases has no other structure of this formula, so none was compared.", "Its gap is called direct or indirect in the zone of the magnetic cell, which is twice as large as the crystal's primitive cell and folds its bands.", "In our tests on five chlorides and bromides, the gap in r²SCAN with a U was up to 1.5 eV too narrow.", "r²SCAN+U+rVV10 can choose the wrong magnetic order, or give one to a crystal that really has none.", "With a U, an order of the d orbitals can distort a crystal far more than it really does."], "caution": "Some of these results are doubtful; see the notes after them.", "structure": {"cell": {"a": 6.426, "b": 11.189, "c": 6.962, "beta": 90.16}, "sites": [["Tl", "2a", 0, 0, 0], ["Co", "2b", 0, 0.6666, 0.5], ["In", "2b", 0, 0.3336, 0.5], ["Cl", "4c", 0.1243, 0.5042, 0.7078], ["Cl", "4c", 0.1774, 0.813, 0.7042], ["Cl", "4c", 0.1904, 0.1826, 0.705]], "relaxed_in": "r²SCAN+U+rVV10 (U = 2.3 eV on Co)", "before_relaxation": {"source": "a calculated one from the Alexandria database", "space_group": "P312", "cell": {"a": 6.536, "c": 7.131}, "sites": [["Tl", "1a", 0, 0, 0], ["Co", "1d", "1/3", "2/3", 0.5], ["In", "1f", "2/3", "1/3", 0.5], ["Cl", "6l", 0.0125, 0.3817, 0.7009]]}}, "values": {"formation_energy_eV_per_atom": -1.215, "energy_above_hull_meV_per_atom": 24, "band_gap_eV": 2.88, "gap_is_direct": false, "least_direct_gap_eV": 2.9, "density_g_per_cm3": 3.92, "volume_Å3_per_atom": 27.81, "magnetic_order": "antiferromagnetic", "kind_of_order_is_decided_in_this_method": false, "net_moment_μB_per_formula_unit": 0.0, "formation_energy_with_spin_orbit_eV_per_atom": -1.194, "band_gap_with_spin_orbit_eV": 2.87, "dimensions_of_bonding": 3, "is_polar": false, "nearest_neighbours_Å": {"Co–Cl": 2.45, "In–Cl": 2.52, "Tl–Cl": 3.15}, "neighbours": {"Tl": "6 Cl at 3.15 Å [TlCl₆ octahedron, angles 82 to 99°]", "Co": "6 Cl (4 at 2.45 and 2 at 2.46 Å) [CoCl₆ octahedron, angles 85 to 98°]", "In": "6 Cl (2 at 2.52 and 4 at 2.53 Å) [InCl₆ octahedron, angles 82 to 98°]", "Cl1": "1 Co at 2.45 Å, 1 In at 2.52 Å (Co–Cl–In 97°) and 1 Tl at 3.15 Å", "Cl2": "1 Co at 2.45 Å, 1 In at 2.53 Å (Co–Cl–In 97°) and 1 Tl at 3.15 Å", "Cl3": "1 Co at 2.46 Å, 1 In at 2.53 Å (Co–Cl–In 96°) and 1 Tl at 3.15 Å"}, "shortest_distances_of_other_pairs_Å": {"Co–In": 3.72}, "lowest_mixture_of_other_formulas": [{"formula": "Tl3InCl6", "space_group": "P4_2/m", "share_of_atoms": 0.37, "formation_energy_eV_per_atom": -1.291, "structure_is_by_analogy": true}, {"formula": "CoCl2", "space_group": "R-3m", "share_of_atoms": 0.333, "formation_energy_eV_per_atom": -1.06, "structure_is_from": "the Materials Project"}, {"formula": "InCl3", "space_group": "C2/m", "share_of_atoms": 0.296, "formation_energy_eV_per_atom": -1.377, "structure_is_by_analogy": true}], "energy_above_that_mixture_meV_per_atom": 24}, "notes_on_the_results": {"notes": ["The lowest orders that were compared lie within 1 meV per magnetic atom of each other, so in this method the crystal would order only below about 10 K, if at all, unless other pairs of spins couple more strongly.", "The crystal's relaxation began in space group P312 with 9 atoms in the primitive cell, and didn't keep that symmetry.", "Through its 6 Cl, Tl shares corners with 6 Co and 6 In. Through its 6 Cl, Co shares edges with 3 In, and corners with 6 Tl. Through its 6 Cl, In shares edges with 3 Co, and corners with 6 Tl.", "The magnetic order is undecided, since the lowest states are too close to rank with confidence.", "The gap depends on the order: in r²SCAN+U+rVV10 and on the same k-points, another state, with a net moment of 3.0 μB per formula unit, has a gap that is 0.18 eV narrower.", "Occupations of the d shells' natural orbitals, out of 1 for each spin, with U = 2.3 eV on Co: Co, majority 1.00 × 5 and minority 0.99 × 2, 0.13 × 2, 0.04.", "The electrons with a U may settle in several states, and this is the lowest that a search found in this cell. The orbitals with a U have less symmetry than the starting structure, and the atoms were free to follow."]}, "run_times": {"relaxation_and_ground_state": ["The learned potential PET-OMat, first guess at the structure, which DFT may not use (9 atoms): 11 s on 4 vCPUs (AMD EPYC).", "Our DFT code, r²SCAN+U+rVV10 single point (9 atoms, 4×4×4 k-mesh, spin-polarised): 69 s on 4 vCPUs (Intel Xeon).", "Our DFT code, r²SCAN+U+rVV10 search for the lowest filling of the orbitals, 3 runs (spin-polarised, light settings): from 56 s (18 atoms, 8 k-points) to 4.2 min (9 atoms, 12 k-points) on 4 vCPUs (Intel Xeon), summing to 8.3 min.", "Our DFT code, r²SCAN+U+rVV10 single point, 15 runs (9 atoms): from 10 s (3×3×3 k-mesh, light settings) to 59 s (4×4×4 k-mesh, spin-polarised) on 4 vCPUs (Intel Xeon), summing to 7.4 min.", "Our DFT code, r²SCAN+U+rVV10 single point, 7 runs (18 atoms, spin-polarised, light settings): from 6 s to 13 s (both of those: 12 k-points) on 16 vCPUs, summing to 74 s.", "Our DFT code, r²SCAN+U+rVV10 relaxation, 5 runs (spin-polarised): from 5 s (9 atoms, 36 k-points, 2 steps) to 40 s (9 atoms, 36 k-points, 6 steps) on 16 vCPUs, summing to 2.1 min.", "Our DFT code, r²SCAN+U+rVV10 single point with band energies, 4 runs (18 atoms, spin-polarised): from 24 s (18 k-points, bands at 15 k-points) to 2.2 min (72 k-points, bands at 92 k-points) on 16 vCPUs, summing to 4.5 min.", "Our DFT code, r²SCAN+U+rVV10+SOC single point with band energies (18 atoms, 18 k-points, bands at 15 k-points): 93 s on 16 vCPUs (Intel Xeon).", "Together these used 3.6 vCPU-hours."]}}